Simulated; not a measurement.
{"formula": "K3YF6", "space_group": "P2_1/c", "property": "relaxed structure and ground state", "method": {"name": "r²SCAN+D4", "program": "dft", "in_general": "The crystal is relaxed with density functional theory in a plane-wave PAW code, using r²SCAN+D4, with spin. That is r²SCAN, a meta-GGA functional, with the D4 correction for dispersion forces. DFT starts from a learned potential's guess (PET-MAD or PET-OMat) where that lies near the starting structure, and from the starting structure too where the guess goes far. A few collinear magnetic orders are tried wherever a moment survives, and the relaxation keeps the starting symmetry unless such an order lowers it. All this is at 0 K, for perfectly ordered crystals, without zero-point energy, spin–orbit coupling or a Hubbard U. D4 adds an attraction between pairs of atoms, whose strength goes by their elements, their numbers of neighbours and their estimated charges, and a term for triples. For many elements the pairs' strength can change abruptly with the number of neighbours, which put steps of up to 40 meV per atom in the energies of their measured crystals as we scaled the cells. Such steps turned up with Be, Na, Mg, K, Ca, Cr, Mn, Fe, Co, Ni, Rb, Sr, Tc, Ru, Pd, In, Sn, Cs, Ba, Eu, Re, Os, Tl and Pb, though seldom with some of them. Smaller ones, of up to about 7 meV per atom, also turned up with some of the other elements, most often Mo and W."}, "notes": ["The dispersion term of r²SCAN+D4 can change abruptly with an atom's number of neighbours. As we scaled measured crystals' cells, this put steps of up to 12 meV per atom in the energies of some with K. We didn't check this crystal or its elements' references for such a step. One could make its cell and energy wrong."], "structure": {"cell": {"a": 6.278, "b": 6.554, "c": 10.775, "beta": 124.16}, "sites": [["K", "2a", 0, 0, 0], ["K", "4e", 0.2223, 0.0559, 0.7429], ["Y", "2d", 0.5, 0, 0.5], ["F", "4e", 0.1698, 0.1789, 0.4489], ["F", "4e", 0.2505, 0.7323, 0.4226], ["F", "4e", 0.3971, 0.0639, 0.2748]], "relaxed_in": "r²SCAN+D4", "starting_structure": "a calculated one from the Materials Project", "before_relaxation": {"space_group": "P2_1/c", "cell": {"a": 6.282, "b": 6.567, "c": 10.779, "beta": 124.17}, "sites": [["K", "2a", 0, 0, 0], ["K", "4e", 0.2237, 0.0563, 0.7431], ["Y", "2d", 0.5, 0, 0.5], ["F", "4e", 0.1695, 0.1776, 0.4501], ["F", "4e", 0.252, 0.7318, 0.4235], ["F", "4e", 0.3944, 0.0634, 0.2741]]}}, "values": {"volume_Å3_per_atom": 18.34, "density_g_per_cm3": 2.9, "formation_energy_eV_per_atom": -3.596, "band_gap_eV": 7.45, "least_direct_gap_eV": 7.55, "magnetic_order": "none"}, "notes_on_the_results": {"notes": ["Relaxed K₃YF₆: space group P2_1/c, 20 atoms in the primitive cell, 18.34 Å³ per atom, 2.90 g/cm³", "Neighbours: K1 has 6 F (2 at 2.55, 2 at 2.62 and 2 at 2.64 Å) [KF₆ octahedron, angles 82 to 98°]. K2 has 8 F at 2.62 to 3.45 Å [1 more F at 3.87 Å]. Y has 6 F (4 at 2.17 and 2 at 2.18 Å) [YF₆ octahedron]. F1 has 1 Y at 2.17 Å and 4 K (2 at 2.55 to 2.64 and 2 at 2.98 to 3.10 Å). F2 has 1 Y at 2.18 Å and 4 K (2 at 2.64, 1 at 2.82 and 1 at 3.45 Å). F3 has 1 Y at 2.17 Å and 3 K (2 at 2.62 and 1 at 2.67 Å). The shortest K–K distance is 3.63 Å and K–Y 3.71 Å.", "Formation energy: −3.596 eV per atom, from bcc K (space group Im-3m), hcp Y (space group P6_3/mmc, ferromagnetic in r²SCAN+D4, unlike the real metal; the moments lower it by about 40 meV per atom) and F₂ molecules.", "Magnetism: no moments survive from a start with parallel spins.", "Band gap (r²SCAN+D4): 7.45 eV, indirect, from the zone-boundary point k = (0.5, 0, 0) to Γ. The least direct gap is 7.55 eV, at Γ. Here k is in the reciprocal axes of the conventional cell."]}, "run_times": {"this_calculation": ["r²SCAN+D4 single point (20 atoms, 24 k-points, spin-polarised): 12 s on 4 vCPUs (AMD EPYC).", "r²SCAN+D4 single point (20 atoms, 96 k-points): 6 s on 16 vCPUs (AMD EPYC).", "r²SCAN+D4 relaxation (20 atoms, 24 k-points, 4 steps): 24 s on 16 vCPUs (Intel Xeon).", "r²SCAN+D4 single point with band energies, 2 runs (20 atoms, 24 k-points): 5 s (bands at 34 k-points) and 8 s (bands at 85 k-points) on 16 vCPUs (AMD EPYC).", "Together these used 12 vCPU-minutes."]}}